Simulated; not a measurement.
{"formula": "ZrNiBC", "space_group": "P4/nmm", "property": "optical response and colour of a metal", "method": {"name": "r²SCAN", "program": "dft", "known_error": "In our tests on 21 metals, its reflectance near 633 nm missed the measured one by 4 percentage points in the median, but by 19 to 28 in copper, TiN and AuAl₂, and in an earlier test by 38 in VN."}, "notes": ["The spectrum is that of independent particles, without local fields or spin–orbit coupling. The free electrons' damping isn't calculated, but taken as 0.1 eV. The transitions between bands are smeared by 0.1 eV, and their lifetimes, which would smooth peaks and dips, are left out.", "A reflectance is a flat surface's at normal incidence, and the colour is that of its mirror reflection in daylight. They and ε are means over polarisations. The film is free-standing and has that mean ε, and the sunlight is AM1.5G. The sphere is far smaller than the wavelength, and a value for a range is a mean over photon energy.", "The lowest plasmon is taken as the first energy at which ε₁ rises through zero with an ε₂ under 2, or under 5 if that zero is sharp. The strongest peak of energy loss can lie far higher. Over 8 eV ε₁ often grazes zero, so the plasmon can be many eV wide, and another zero could have counted. Its energy hasn't been tested against measurement."], "structure": {"origin_choice": 2, "cell": {"a": 3.381, "c": 7.459}, "sites": [["Zr", "2c", 0.25, 0.25, 0.3416], ["Ni", "2a", 0.75, 0.25, 0], ["B", "2c", 0.25, 0.25, 0.8416], ["C", "2c", 0.25, 0.25, 0.6373]], "relaxed_in": "r²SCAN", "starting_structure": "a calculated one, made by putting other elements into a structure from the Materials Project or the Crystallography Open Database and relaxing it with the learned potential PET-OMat"}, "values": {"unscreened_plasma_energy_of_free_electrons_eV": 4.72, "least_unscreened_plasma_energy_over_polarisations_eV": 4.23, "polarisation_of_plasmon_and_onset": "along c", "lowest_plasmon_eV": 13.39, "interband_onset_eV": null, "reflectance_percent": {"450 nm": 48, "550 nm": 48, "633 nm": 51, "650 nm": 52}, "permittivity_at_633_nm": {"ε1": -1.8, "ε2": 16}, "interband_ε2": {"0.5 eV": 27, "0.75 eV": 16, "1 eV": 22, "1.25 eV": 30, "1.5 eV": 24, "2 eV": 15, "3 eV": 11, "5 eV": 9.6}, "plasmonic_quality_−ε1/ε2_at_633_nm": 0.11, "colour_CIELAB": {"L*": 75, "a*": 2, "b*": 1, "C*": 3}, "sunlight_absorbed_by_an_opaque_piece_percent": 45, "daylight_through_a_10_nm_film_percent": 30, "width_of_hyperbolic_range_eV": 0.0, "absorption_of_a_small_sphere_in_water_um2_per_um3": {"400 to 700 nm": 17, "700 to 1350 nm": 6.3}, "mean_interband_ε2_from_800_to_2500_nm": 23}, "ground_state": {"method": "r²SCAN", "program": "dft", "energy_above_hull_meV_per_atom": 0, "magnetic_order": "none"}, "notes_on_the_results": {"notes": ["The free electrons' plasma energy is 4.72 eV (4.2 across c and 5.6 along c). The plasmon is given for light polarised along c, where the crystal conducts best. That polarisation's ε₁ first rises through zero at 0.89 eV, but with an ε₂ of 34 that is too damped to count as a plasmon. The lowest zero that is sharp, or has little loss, is the plasmon at 13.39 eV.", "Up to 8 eV, the mean ε₂ of the transitions between bands has a local peak of 30 at 1.3 eV. For light polarised along c, the ε₂ of the transitions between bands is already over 1 at 0.3 eV, the lowest energy that is looked at, so no onset is given. A clear window, in which it stays under 1 just above the plasmon, is looked for only where the plasmon lies under 5 eV.", "At 633 nm, by axis, ε is 2.0 + 13i across c and −9.6 + 22i along c. Depending on the polarisation, it reflects 44% across c and 65% along c, a contrast of 20 points by the unrounded values.", "The absorption of a small sphere of it in water has no strong, clear peak between 0.5 and 5 eV, but rises to 46 μm² per μm³ by 5 eV. The sphere's plasmon needs ε₁ near −3.5 and a small ε₂.", "From 1.67 eV to 4.45 eV, ε₁ is negative for one polarisation and positive for another, and that is the widest of several such stretches. But to count as hyperbolic it has to be larger in size than ε₂ in both, and no such range is 0.05 eV wide. Within that stretch it comes nearest at 3.38 eV, where ε is 4.0 + 8.9i across c and −3.5 + 7.9i along c."]}, "run_times": {"this_property": ["r²SCAN single point with independent-particle optics (8 atoms, 648 k-points, 324-point k-mesh for the optics, 89 bands, k·p interpolation between the k-points): 50 s on 4 vCPUs (AMD EPYC)."]}}